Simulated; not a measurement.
{"formula": "In2Bi", "space_group": "P6_3/mmc", "property": "surface energy and work function", "of": {"face": "(1 0 -1 0)", "termination": "half a plane of In, with InBi at 1.59 Å beneath it as cut"}, "method": {"name": "r²SCAN+rVV10 on a slab", "program": "dft"}, "notes": ["The cut leaves half of one plane on each side, and a face that ends in a whole plane can have very different values.", "The cut breaks 22.4 In–Bi (3.17 to 3.56 Å) and 16.8 In–In (3.56 Å) bonds per nm², for the two new faces together.", "The slab is bare and stoichiometric. A learned potential (PET-OMat) chose its cut and starting positions, from which r²SCAN+rVV10 relaxed it.", "The values leave out spin–orbit coupling."], "caution": "Some of these results are doubtful; see the notes after them.", "values": {"surface_energy_J_per_m2": null, "work_function_eV": null}, "structure": {"cell": {"a": 5.494, "c": 6.492}, "sites": [["In", "2a", 0, 0, 0], ["In", "2c", "1/3", "2/3", 0.25], ["Bi", "2d", "1/3", "2/3", 0.75]], "relaxed_in": "r²SCAN+rVV10", "starting_structure": "a calculated one from the Materials Project", "slab": {"atoms": 36, "thickness_A": 14.3, "surface_cell": {"a": 6.49, "b": 10.99, "gamma": 90.0}}}, "ground_state": {"method": "r²SCAN+rVV10", "program": "dft", "energy_above_hull_meV_per_atom": 48, "magnetic_order": "none"}, "notes_on_the_results": {"notes": ["More than 3.5 Å below the face, neighbouring atoms move 0.9 Å against each other as the slab relaxes, so it may no longer be a piece of this crystal. So its figures are unreliable, and none is given as a value.", "The remaining notes are on the crystal's structure and ground state.", "Only estimates put some other structures of this formula higher, so one may still be lower. They rest on stored DFT results in the DFT code's r²SCAN, shifted by a fit to the scale of the DFT code's r²SCAN+rVV10. Only the shift depends on structures that a learned potential relaxed."], "on_the_method": {"known_error": "None applies, since it gives no value."}}, "run_times": {"this_property": ["The learned potential PET-OMat, first guess at the structure, which DFT may not use (6 atoms): 8 s on 4 vCPUs (AMD EPYC).", "The learned potential PET-OMat, screening and relaxations of candidate slabs, 3 runs (at most 112 atoms): from 36 s (1 face) to 2.5 min (13 faces) on 16 vCPUs, summing to 3.8 min.", "r²SCAN+rVV10 relaxation in a fixed cell, 2 runs (cell with vacuum): 2.4 min (30 atoms, 24 k-points, 5 steps) and 3.9 min (18 atoms, 42 k-points, 6 steps) on 4 vCPUs (Intel Xeon).", "r²SCAN+rVV10 relaxation in a fixed cell (36 atoms, 24 k-points, cell with vacuum, 9 steps): 1.7 min on 16 vCPUs (AMD EPYC).", "r²SCAN+rVV10 single point, 2 runs (cell with vacuum): 43 s (30 atoms, 54 k-points) and 46 s (36 atoms, 45 k-points) on 16 vCPUs (AMD EPYC).", "r²SCAN+rVV10 single point, 5 runs: from 18 s (6 atoms, 1,296 k-points) to 90 s (12 atoms, 630 k-points) on 4 vCPUs, summing to 4.1 min.", "r²SCAN+rVV10 relaxation in a fixed cell, 2 runs (cell with vacuum): 12 s (12 atoms, 49 k-points, 4 steps) and 46 s (24 atoms, 28 k-points, 5 steps) on 16 vCPUs (AMD EPYC).", "r²SCAN+rVV10 single point, 2 runs (cell with vacuum): 12 s (12 atoms, 100 k-points) and 47 s (24 atoms, 60 k-points) on 16 vCPUs (AMD EPYC).", "r²SCAN+rVV10 single point (6 atoms, 10×10×10 k-mesh): 16 s on 4 vCPUs (AMD EPYC).", "Together these used 3.1 vCPU-hours.", "These runs were for 5 cuts of its faces together."]}}